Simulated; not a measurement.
{"formula": "Mn2Sc2O7", "space_group": "Fd-3m", "property": "refractive index and optical absorption", "method": {"name": "r²SCAN+U by independent particles, moved to HSE06's gap, without excitons, local fields, phonons or spin–orbit coupling", "program": "dft", "known_error": "We have no test on magnets, and in our tests on 54 other crystals with direct gaps over 1.2 eV, it missed the refractive index measured below the gap by 3% on average."}, "notes": ["In a magnet one shift for all transitions is crude, and those within an ion's own shell, which colour many such crystals, are missing.", "The onsets share the error of HSE06's gap. In our tests on 44 magnetic insulators of 3d metals, HSE06 missed the measured gap, mostly an edge of absorption, by 0.7 eV on average, and was usually too wide.", "The remaining notes are on the crystal's structure and ground state.", "In our tests on oxides, the gap in r²SCAN with a U missed measured ones by 0.5 eV on average, and was about as often too wide as too narrow.", "r²SCAN+U can choose the wrong magnetic order, or give one to a crystal that really has none."], "structure": {"origin_choice": 2, "cell": {"a": 9.59}, "sites": [["Mn", "16c", 0, 0, 0], ["Sc", "16d", 0.5, 0.5, 0.5], ["O", "8b", 0.375, 0.375, 0.375], ["O", "48f", 0.3351, 0.125, 0.125]], "relaxed_in": "r²SCAN+U (U = 1.7 eV on Mn)", "starting_structure": "a calculated one from the Materials Project"}, "values": {"refractive_index_at_long_wavelengths": 2.46, "electronic_permittivity": 6.07, "refractive_index_at_589_nm": 2.61, "abbe_number": 12, "onset_of_direct_absorption_at_1_per_μm_eV": 2.95, "onset_above_band_gap_eV": 0.06, "onset_of_direct_absorption_at_10_per_μm_eV": 3.51, "direct_absorption_at_589_nm_per_μm": 0, "efficiency_of_an_ideal_solar_cell_0.5_μm_thick_by_direct_absorption_percent": 5.0}, "ground_state": {"method": "r²SCAN+U", "program": "dft", "energy_above_hull_meV_per_atom": 0, "magnetic_order": "ferromagnetic"}, "notes_on_the_results": {"notes": ["Every transition is moved up by 0.90 eV, which makes the least direct gap 2.89 eV, as in HSE06. That is also its band gap.", "The transition across r²SCAN+U's least direct gap, at Γ, is weak: its Kane energy 2|p|²/m is 0.49 eV, as a mean over polarisations. Several states lie at each end, and the Kane energy is summed over those at one end. The first transition at that point whose mean Kane energy is 1 eV or more lies 0.60 eV higher.", "Up to 10 eV, the mean ε₂, smoothed, has peaks of 7.4 at 4.4 eV, 7.5 at 5.1 eV, 7.6 at 5.8 eV and 7.3 at 7.3 eV.", "Sunlight (AM1.5G) offers 2.5 mA/cm² above the band gap of 2.89 eV, of which a film 500 nm thick on a mirror, with no reflection at its front, absorbs 2.1. With only the radiative loss of a perfect absorber with that gap, a film's efficiency would be 5.0%."]}, "run_times": {"this_property": ["HSE06 single point with band energies (22 atoms, 3×3×3 k-mesh, bands at 1 k-point, spin-polarised): 31 s on 16 vCPUs (AMD EPYC).", "r²SCAN+U single point with independent-particle optics, 2 runs (22 atoms, 6×6×6 k-mesh, spin-polarised): 29 s (1 k-point for the optics, 70 empty bands) and 5.2 min (94 empty bands) on 4 vCPUs (AMD EPYC).", "Together these used 31 vCPU-minutes."]}}